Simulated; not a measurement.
{"formula": "Ti2CuZn", "space_group": "Fm-3m", "property": "relaxed structure and formation energy", "method": {"name": "r²SCAN", "program": "dft", "known_error": "On alloys and other crystals with few anions or none in our tests, it missed measured formation enthalpies by 0.05 eV per atom and volumes by 1.5% on average. Its competing phases and elements may have used any of our builds. Put on one zero, their energies agreed within 0.13 meV per atom in nine of ten, but about one magnetic run in fifty ended in another state."}, "notes": ["A learned potential took the relaxation's first steps, and DFT finished it. No distortion of lower symmetry was looked for, except any that an order of spins or orbitals brings, so the crystal may be unstable against one.", "The hull is built from a list of measured and predicted phases of these elements, in the same method. Most of those were relaxed by a learned potential and then loosely by DFT, which in a few left the potential's cell as it was.", "In our tests the cohesive energies of 22 transition metals missed by 0.4 eV per atom on average, and a compound carries its elements' errors in proportion.", "The states at the Fermi level are averaged over about 0.1 eV.", "The formation energy is relative to ω-Ti (lower in r²SCAN than its usual form), fcc Cu and hcp Zn.", "Our list of phases has no other structure of this formula, so none was compared.", "r²SCAN can give a metal moments that are too large, or that the real one lacks, and can choose the wrong order."], "structure": {"cell": {"a": 6.206}, "sites": [["Ti", "8c", 0.25, 0.25, 0.25], ["Cu", "4a", 0, 0, 0], ["Zn", "4b", 0.5, 0.5, 0.5]], "relaxed_in": "r²SCAN", "before_relaxation": {"source": "a calculated one from the Alexandria database", "space_group": "Fm-3m", "cell": {"a": 6.236}, "sites": [["Ti", "8c", 0.25, 0.25, 0.25], ["Cu", "4a", 0, 0, 0], ["Zn", "4b", 0.5, 0.5, 0.5]]}}, "values": {"formation_energy_eV_per_atom": -0.142, "energy_above_hull_meV_per_atom": 61, "cohesive_energy_eV_per_atom": 3.83, "band_gap_eV": 0.0, "states_at_fermi_level_per_eV_per_atom": 0.79, "unenhanced_sommerfeld_coefficient_mJ_per_K2_per_mol_of_atoms": 1.87, "density_g_per_cm3": 6.24, "volume_Å3_per_atom": 14.94, "magnetic_order": "ferromagnetic", "kind_of_order_is_decided_in_this_method": true, "net_moment_μB_per_formula_unit": 1.67, "dimensions_of_bonding": 3, "is_polar": false, "nearest_neighbours_Å": {"Ti–Cu": 2.69, "Ti–Zn": 2.69}, "neighbours": {"Ti": "4 Cu at 2.69 Å, 4 Zn at 2.69 Å and 6 Ti at 3.10 Å", "Cu": "8 Ti at 2.69 Å and 6 Zn at 3.10 Å", "Zn": "8 Ti at 2.69 Å and 6 Cu at 3.10 Å"}, "lowest_mixture_of_other_formulas": [{"formula": "TiCu", "space_group": "P4/nmm", "share_of_atoms": 0.5, "formation_energy_eV_per_atom": -0.143, "structure_is_from": "the Materials Project"}, {"formula": "TiZn", "space_group": "P4/mmm", "share_of_atoms": 0.5, "formation_energy_eV_per_atom": -0.263, "structure_is_by_analogy": true}], "energy_above_that_mixture_meV_per_atom": 61, "lower_form_from_the_search_of_magnetic_orders": {"space_group": "I4/mmm", "cell": {"a": 3.955, "c": 7.573}, "sites": [["Ti", "4d", 0, 0.5, 0.25], ["Cu", "2a", 0, 0, 0], ["Zn", "2b", 0, 0, 0.5]]}}, "notes_on_the_results": {"notes": ["The search of magnetic orders also led to another form, with space group I4/mmm and 14.80 Å³ per atom, which is 19 meV per atom lower, and which the energy above the hull doesn't count. That form is ferromagnetic, with moments of up to 0.69 μB within atomic spheres.", "Neighbours in that form: Ti has 4 Cu at 2.74 Å, 4 Zn at 2.74 Å and 4 Ti at 2.80 Å [cuboctahedron]. Cu has 8 Ti at 2.74 Å and 4 Zn at 2.80 Å [cuboctahedron]. Zn has 8 Ti at 2.74 Å and 4 Cu at 2.80 Å [cuboctahedron]. The shortest Cu–Cu distance is 3.95 Å and Zn–Zn 3.95 Å.", "The other values and the later notes are of the crystal, and not of that form."]}, "run_times": {"relaxation_and_ground_state": ["The learned potential PET-MAD, first guess at the structure, which DFT may not use (4 atoms): 14 s on 4 vCPUs (Intel Xeon).", "r²SCAN single point, 10 runs: from 5 s (4 atoms, 6×6×6 k-mesh, spin-polarised) to 25 s (8 atoms, 810 k-points, spin-polarised) on 4 vCPUs (AMD EPYC), summing to 1.9 min.", "r²SCAN single point, 3 runs (spin-polarised): from 14 s (16 atoms, 256 k-points, light settings) to 56 s (16 atoms, 1,024 k-points) on 16 vCPUs, summing to 84 s.", "r²SCAN relaxation (4 atoms, 9×9×9 k-mesh, spin-polarised, 4 steps): 10 s on 4 vCPUs (AMD EPYC).", "r²SCAN relaxation, 8 runs (spin-polarised): from 11 s (8 atoms, 300 k-points, 5 steps) to 32 s (16 atoms, 144 k-points, 6 steps) on 16 vCPUs (Intel Xeon), summing to 2.6 min.", "r²SCAN single point (4 atoms, 9×9×9 k-mesh, spin-polarised, light settings): 13 s on 4 vCPUs (AMD EPYC).", "r²SCAN single point with band energies (4 atoms, 16×16×16 k-mesh, bands at 132 k-points, spin-polarised): 10 s on 4 vCPUs (AMD EPYC).", "Together these used 76 vCPU-minutes."]}}